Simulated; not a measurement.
{"formula": "Rb3Sr2PaTe6", "space_group": "C2/m", "property": "orbital make-up of the electronic states", "method": {"name": "r²SCAN+rVV10, with Löwdin's projections of the states", "program": "our DFT code", "known_error": "In our tests on 61 crystals, our DFT code and VASP agreed within 0.05 eV on a centre and 1 point on a share nine times in ten, but another choice of orbitals often changes a share by 10 to 60% of itself, and typically moves a centre by 0.1 eV, or by 0.3 for an early metal's d and 0.7 for a metal's p."}, "notes": ["Our DFT code projects the states on free atoms' orbitals, made orthogonal by Löwdin's method, and our own script averages over energy, so counts and shares are approximate.", "A shell's centre is the mean energy of the middle 80% of its filled states, over all its element's atoms, and its marks are the means around their 10% and 90% points. Its count includes its share of the bonds, so a formally empty shell has one too.", "Energies are from the valence-band top, and states are counted down to −12 eV, or −17 for Rb 4p, Pa 6d, Te 5s and Te 5p. A shell may have gaps between its marks, so its centre is a mean and needn't be a level. Weight in a distant band can pull a mark far out, and the centre too.", "In reality the 5f states of Pa are much changed by spin–orbit coupling and by correlation, which are left out, so their figures are only a rough guide.", "The shares of the highest filled and the lowest empty state are means over any states that are degenerate with them. Those within 0.3 eV can differ, since a flatter band nearby can outweigh that state.", "The rest of the states lies in shells that aren't named, such as most elements' outer s, or in no orbital, as between the atoms. Most metals' empty p shells aren't projected on, so their neighbours' counts and shares take in part of that weight.", "The empty d shell of Sr is projected on for the shares, and not for the counts.", "The d shells of Sr and Pa are wide enough to take in part of the neighbours' states, so their weight in the filled states can be too high.", "These states are calculated without spin–orbit coupling, which would split Rb 4p and Te 5p.", "The remaining notes are on the crystal's structure and ground state.", "Few compounds of Pa have been made, so a missing competing phase is likelier than usual.", "The gap in r²SCAN+rVV10 is typically 20 to 30% too narrow, by our tests.", "With spin–orbit coupling a gap in r²SCAN+rVV10 is usually too narrow, so it needn't be nearer the real one than the gap without."], "values": {"filled_shells": {"Rb 4p": {"electrons_per_atom": 6.0, "centre_eV": -10.6, "lower_mark_eV": -10.8, "upper_mark_eV": -10.2}, "Pa 6d": {"electrons_per_atom": 2.8, "centre_eV": null, "lower_mark_eV": null, "upper_mark_eV": -1.2}, "Pa 5f": {"electrons_per_atom": 1.7, "centre_eV": -0.5, "lower_mark_eV": -1.1, "upper_mark_eV": -0.2}, "Te 5s": {"electrons_per_atom": 1.8, "centre_eV": -9.38, "lower_mark_eV": -10.1, "upper_mark_eV": -9.2}, "Te 5p": {"electrons_per_atom": 4.9, "centre_eV": -0.98, "lower_mark_eV": -2.0, "upper_mark_eV": -0.2}}, "shares_within_0.3_eV_of_the_valence_band_top_percent": {"Te 5p": 85, "Pa 5f": 7, "Sr 4d": 5, "the rest": 2}, "shares_within_0.3_eV_of_the_conduction_band_bottom_percent": {"Pa 5f": 93, "Te 5p": 4, "Sr 4d": 1, "the rest": 1}, "shares_of_the_highest_filled_state_percent": {"Te 5p": 97, "the rest": 3}, "shares_of_the_lowest_empty_state_percent": {"Pa 5f": 98, "Sr 4d": 1, "the rest": 1}}, "structure": {"cell": {"a": 8.136, "b": 14.066, "c": 8.801, "beta": 107.92}, "sites": [["Rb", "2a", 0, 0, 0], ["Rb", "4g", 0, 0.3247, 0], ["Sr", "4h", 0, 0.1655, 0.5], ["Pa", "2d", 0, 0.5, 0.5], ["Te", "4i", 0.2661, 0, 0.7102], ["Te", "8j", 0.222, 0.3467, 0.7069]], "relaxed_in": "r²SCAN+rVV10", "starting_structure": "a calculated one from the Alexandria database"}, "ground_state": {"method": "r²SCAN+rVV10", "program": "our DFT code", "energy_above_hull_meV_per_atom": 0, "magnetic_order": "none"}, "notes_on_the_results": {"notes": ["Part of Pa 6d lies far down, among the s bands, which pull its lower mark down to −9.4 eV, and can pull its centre too, which comes out at −2.56 eV, so neither is given as a value.", "The highest energy at which Rb 4p holds most of the states is −10.48 eV, and the next band begins 0.40 eV above that."]}, "run_times": {"this_property": ["Our DFT code, r²SCAN+rVV10 single point with density of states, 2 runs (12 atoms, 48 k-points, 448-point k-mesh for the density of states): 60 to 63 s each on 16 vCPUs (AMD EPYC).", "Of these, the runs added for the analysis of the shells (methods run: r²SCAN+rVV10) used 17 vCPU-minutes.", "Of these, the runs added for the analysis of the band edges (methods run: r²SCAN+rVV10) used 16 vCPU-minutes.", "A calculation may also rest on runs that weren't added for it."]}}